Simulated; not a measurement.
{"formula": "LaPuBr5", "space_group": "P2_1/m", "property": "refractive index and optical absorption", "method": {"name": "r²SCAN+rVV10 by independent particles, moved to HSE06's gap, without excitons, local fields, phonons or spin–orbit coupling", "program": "dft", "known_error": "In our test on PbTe, whose gap spin–orbit coupling nearly closes, this method falsely made it a solar cell of 28% efficiency."}, "notes": ["Spin–orbit coupling, which is left out, splits a partly filled f shell, and may change the gap and this spectrum markedly.", "The onsets share the error of HSE06's gap. We have no test on such magnets, and in our tests on four magnetic dioxides of actinides HSE06 missed the measured gap by 0.3 eV on average.", "Coordinates of k are in the reciprocal axes of the conventional cell.", "The remaining notes are on the crystal's structure and ground state.", "A partly filled 5f shell has several states in r²SCAN, and a calculation can end in one that is up to 0.1 eV per atom above the lowest, with another gap and another ranking of the magnetic orders.", "r²SCAN puts the filled 5f levels of plutonium too high and the empty ones too low, so the real gap may be much wider than r²SCAN's, as it was by 1.5 to 2 eV in our tests of three dioxides.", "The ground state's two gaps alone don't show whether spin–orbit coupling has inverted the bands.", "r²SCAN+rVV10 can choose the wrong magnetic order, or give one to a crystal that really has none."], "caution": "Some of these results are doubtful; see the notes after them.", "values": {"refractive_index_at_long_wavelengths": 2.62, "electronic_permittivity": 6.86, "refractive_index_at_589_nm": 1.94, "refractive_index_at_589_nm_by_polarisation": {"at 23° from c": 1.82, "along b": 1.98, "at 25° from a": 2.03}, "birefringence_at_long_wavelengths": 0.676, "birefringence_at_589_nm": 0.208, "abbe_number": null, "onset_of_direct_absorption_at_1_per_μm_eV": 0.67, "onset_above_band_gap_eV": 0.02, "onset_of_direct_absorption_at_10_per_μm_eV": 0.76, "direct_absorption_at_589_nm_per_μm": 5.0, "efficiency_of_an_ideal_solar_cell_0.5_μm_thick_by_direct_absorption_percent": 20.7}, "structure": {"cell": {"a": 7.845, "b": 4.207, "c": 13.465, "beta": 88.52}, "sites": [["La", "2e", 0.0748, 0.25, 0.1596], ["Pu", "2e", 0.5677, 0.25, 0.6548], ["Br", "2e", 0.1715, 0.25, 0.7738], ["Br", "2e", 0.1494, 0.25, 0.377], ["Br", "2e", 0.4528, 0.25, 0.1799], ["Br", "2e", 0.6586, 0.25, 0.4314], ["Br", "2e", 0.8053, 0.25, 0.9891]], "relaxed_in": "r²SCAN+rVV10", "starting_structure": "a calculated one from the Alexandria database"}, "ground_state": {"method": "r²SCAN+rVV10", "program": "dft", "energy_above_hull_meV_per_atom": 21, "magnetic_order": "ferromagnetic", "kind_of_order_is_decided_in_this_method": false}, "notes_on_the_results": {"notes": ["Spin–orbit coupling takes much of r²SCAN+rVV10's gap, so this spectrum, which lacks it, may be far from the real one.", "Every transition is moved up by 0.46 eV, which makes the least direct gap 0.67 eV, as in HSE06. The band gap in HSE06 is 0.65 eV, and without phonons nothing is absorbed between the two.", "The transition across r²SCAN+rVV10's least direct gap, at the zone-boundary point k = (0.5, 0, 0), is weak: its Kane energy 2|p|²/m is 0.03 eV, as a mean over polarisations. That is summed over the 3 transitions within about 0.03 eV of the lowest. The first transition at that point whose mean Kane energy is 1 eV or more lies 2.16 eV higher. But absorption is strong just above that gap, so the transition across the least direct gap doesn't describe the edge.", "The polarisations' onsets lie close together: their spread, from where one reaches 1 per μm to where all do, is 0.07 eV.", "Up to 8 eV, the mean ε₂, smoothed by 0.1 eV, has peaks of 5.8 at 0.8 eV, 0.98 at 2.0 eV, 1.5 at 2.9 eV and 2.6 at 5.3 eV.", "Light of 589 nm lies above the direct gap, so the index there is the real part of a complex one, which we haven't tested and which can change fast with the wavelength. The mean index rises by 0.1281 from 656 to 486 nm, for an Abbe number of 7.4, which doesn't count, since the crystal absorbs at or near those wavelengths.", "Sunlight (AM1.5G) offers 61.1 mA/cm² above the band gap of 0.65 eV, of which a film 500 nm thick on a mirror, with no reflection at its front, absorbs 60.2. With only the radiative loss of a perfect absorber with that gap, a film's efficiency would be 20.7%. That is as uncertain as the absorption near the edge.", "The shift exceeds the gap that it corrects, so the strength of the absorption near the edge is uncertain. Where that absorption is strong, the index is uncertain too, even at long wavelengths. In a magnet one shift for all transitions is crude, and those within an ion's own shell, which colour many such crystals, are missing. With Pu, spin–orbit coupling could lower the edge by anything from almost nothing to about 1.2 eV, and no value from this spectrum is corrected for that. If p, d or f levels of Pu form a band edge, spin–orbit coupling mixes them, which can brighten a weak or forbidden transition, though not one that parity forbids. r²SCAN+rVV10 misplaces the f levels of La and Pu, so the transitions from or to them are unreliable.", "The remaining notes are on the crystal's structure and ground state.", "The crystal's strongest bonds, judged by their lengths, formed layers before its relaxation, and now form a three-dimensional network.", "The ground state's moments on plutonium are the spins alone, without the orbital moments that spin–orbit coupling brings. The real moments on plutonium, and their order, may be quite different, or they may vanish.", "The magnetic order is undecided, since the lowest states are too close to rank with confidence."]}, "run_times": {"this_property": ["HSE06 single point with band energies, 3 runs (14 atoms, 18 k-points, spin-polarised): from 17 min (bands at 5 k-points) to 17 min (bands at 8 k-points) on 16 vCPUs (Intel Xeon), summing to 51 min.", "PBEsol+U single point, 2 runs (14 atoms, 6 k-points, spin-polarised): 15 to 24 s each on 4 vCPUs (Intel Xeon).", "PBEsol+U search for the lowest filling of the orbitals (14 atoms, 6 k-points, spin-polarised, light settings): 28 s on 4 vCPUs (Intel Xeon).", "r²SCAN+rVV10 single point with independent-particle optics, 2 runs (14 atoms, 100 k-points, spin-polarised): 2.6 min (1 k-point for the optics, 67 empty bands) and 15 min (126 empty bands, k·p interpolation between the k-points) on 16 vCPUs (Intel Xeon).", "Together these used 18 vCPU-hours."]}}